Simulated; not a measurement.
{"formula": "TlTaS3", "space_group": "Pnma", "property": "effective masses", "method": {"name": "r²SCAN without spin–orbit coupling or phonons, as the bare bands' conductivity masses, averaged over each edge's carriers at 300 K", "program": "The DFT code and BoltzTraP2 26.3.1", "known_error": "In our tests against HSE06 with spin–orbit coupling, r²SCAN's mean masses were 8% off for the electrons of 12 semiconductors and 13% off for the holes of nine, which were mostly too light."}, "notes": ["A carrier's mass is the harmonic mean over directions.", "The distance to the next band is the least at one k-point, among the states within 0.1 eV of the edge.", "Coordinates of k are in the reciprocal axes of the conventional cell."], "caution": "The crystal's structure or ground state is in some doubt; see the notes after the results.", "values": {"electron_mass_mₑ": 0.89, "electron_masses_by_direction_mₑ": {"along b": 0.35, "along c": 4.0, "along a": 4.0}, "electron_density_of_states_mass_mₑ": 2.1, "effective_density_of_conduction_states_at_300_K_per_cm3": 7.4e+19, "conduction_bottom_at": "near k = (0.25, 0, 0)", "distance_to_the_next_conduction_band_eV": 0.0, "hole_mass_mₑ": 1.3, "hole_masses_by_direction_mₑ": {"along b": 1.2, "along a": 1.3, "along c": 1.3}, "hole_density_of_states_mass_mₑ": 1.6, "effective_density_of_valence_states_at_300_K_per_cm3": 5.2e+19, "valence_top_at": "near k = (0.08, 0, 0)", "distance_to_the_next_valence_band_eV": 0.06}, "structure": {"cell": {"a": 9.34, "b": 3.519, "c": 14.456}, "sites": [["Tl", "4c", 0.0253, 0.25, 0.1726], ["Ta", "4c", 0.3389, 0.25, 0.9305], ["S", "4c", 0.2461, 0.25, 0.7875], ["S", "4c", 0.3082, 0.25, 0.5], ["S", "4c", 0.479, 0.25, 0.0982]], "relaxed_in": "r²SCAN", "starting_structure": "a measured one from the Crystallography Open Database"}, "ground_state": {"method": "r²SCAN", "program": "dft", "energy_above_hull_meV_per_atom": 0, "magnetic_order": "none"}, "notes_on_the_results": {"notes": ["The remaining notes are on the crystal's structure and ground state.", "Without spin–orbit coupling, a narrow gap in r²SCAN of a compound of Sb, Te, Hg or Tl can be too wide as well as too narrow."]}, "run_times": {"this_property": ["r²SCAN single point with band energies, 6 runs (20 atoms, 60 k-points): from 7 s (bands at 30 k-points) to 30 s (bands at 231 k-points) on 16 vCPUs (AMD EPYC), summing to 2.2 min.", "r²SCAN single point with band energies (20 atoms, 60 k-points, bands at 1 k-point): 19 s on 4 vCPUs (AMD EPYC).", "BoltzTraP2, band interpolation and Boltzmann transport (20 atoms, 8 bands, 570 irreducible k-points): 10 s on 4 vCPUs (AMD EPYC).", "Together these used 37 vCPU-minutes."]}}